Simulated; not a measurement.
{"formula": "FeAl", "space_group": "P4/mmm", "property": "the elastic constants, and the bulk, shear and Young's moduli", "method": {"name": "small strains, starting from the crystal as relaxed in r²SCAN+D4", "program": "our DFT code", "run_in": "r²SCAN+D4", "as_run": ["Our DFT code strained the relaxed crystal, in r²SCAN+D4."], "by_quantity": ["bulk modulus: r²SCAN+D4, Hill's mean"], "in_general": "The cell is strained slightly along each independent direction, its atoms are relaxed, and the elastic constants are read from the stresses, in the ground state's own method and magnetic order. The moduli are Hill's means for a dense polycrystal at 0 K. They say how a perfect crystal gives at first, and nothing of when it yields or breaks. Our DFT code, VASP or ABINIT gives the forces and stresses, and our own scripts fit the constants to them. Outside our DFT code they also relax the atoms, and they correct VASP's stress for its cutoff."}, "notes": ["Our DFT code strained the relaxed crystal, in r²SCAN+D4."], "caution": "Some of these results are doubtful; see the notes after them.", "structure": {"cell": {"a": 3.032, "c": 2.708}, "sites": [["Fe", "1a", 0, 0, 0], ["Al", "1d", 0.5, 0.5, 0.5]], "relaxed_in": "r²SCAN+D4", "starting_structure": "a measured one from the Crystallography Open Database"}, "values": {"bulk_modulus_in_GPa": 110, "shear_modulus_in_GPa": 65, "Young's_modulus_in_GPa": 163}, "notes_on_the_results": {"notes": ["Elastic constants in GPa (atoms relaxed under strains of about 2%, x along a and y in the plane of a and b): C₁₁ = 117, C₁₂ = 94.1, C₁₃ = 88.5, C₃₃ = 271, C₄₄ = 113, C₆₆ = 151.", "A polycrystal, by Hill's mean: bulk modulus 110 GPa, shear modulus 65.1 GPa, Young's modulus 163 GPa, Poisson's ratio 0.25. The crystal is so anisotropic that the mean is only a rough guide, since Reuss's and Voigt's bounds put the shear modulus between 39.3 and 90.9 GPa.", "A scan of these strained cells with the program dftd4 found no sharp step in D4."]}, "run_times": {"this_calculation": ["Our DFT code, r²SCAN+D4 relaxation in a fixed cell for the elastic constants, 5 runs (4 atoms, 7,803 k-points, spin-polarised, 1 step): 8 to 72 s each on 16 vCPUs, summing to 3.1 min.", "dftd4, D4 dispersion coefficients under strain (4 atoms): 1 s on 4 vCPUs (AMD EPYC).", "Together these used 50 vCPU-minutes."]}}